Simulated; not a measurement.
{"formula": "C19H17Cl2PPd", "space_group": "P-1", "property": "relaxed structure and formation energy", "method": {"name": "r²SCAN+rVV10", "program": "dft", "known_error": "On molecular and organic crystals with hydrogen in our tests, none with a Hubbard U, it put 14 formation energies 0.1 eV per atom below their measured enthalpies, and made volumes 5% too small, on average. Its competing phases and elements may have used any of our builds. Put on one zero, their energies agreed within 0.13 meV per atom in nine of ten, but about one magnetic run in fifty ended in another state."}, "notes": ["The hull is built from a list of measured and predicted phases of these elements, in the same method. Most of those were relaxed by a learned potential and then loosely by DFT, which in a few left the potential's cell as it was.", "In our tests the cohesive energies of 22 transition metals missed by 0.4 eV per atom on average, and a compound carries its elements' errors in proportion.", "The formation energy leaves out zero-point energy, which matters with so much hydrogen.", "The cohesive energy is relative to free atoms, and not to free molecules.", "An organic compound can lie far above the hull and still keep, since its bonds change only over high barriers.", "The groups are judged by their atoms' distances, and leave out bonds to metals.", "A label such as C1 counts that element's sites, in the structure's order.", "Our list of phases has no other structure of this formula, so none was compared.", "In a crystal of molecules, the gap in r²SCAN+rVV10 was typically 35 to 45% narrower than by G₀W₀ in our tests."], "values": {"formation_energy_eV_per_atom": -0.076, "energy_above_hull_meV_per_atom": 140, "cohesive_energy_eV_per_atom": 5.0, "band_gap_eV": 2.38, "gap_is_direct": false, "least_direct_gap_eV": 2.42, "density_g_per_cm3": 1.72, "volume_Å3_per_atom": 10.96, "magnetic_order": "none", "covalent_groups_of_non_metals_per_formula_unit": {"C19H17P": 1}, "dimensions_of_bonding": 0, "is_polar": false, "nearest_neighbours_Å": {"C–H": 1.08, "C–C": 1.39, "C–P": 1.8, "Pd–P": 2.22, "Pd–Cl": 2.28}, "neighbours": {"Pd": "1 P at 2.22 Å and 3 Cl (1 at 2.28, 1 at 2.33 and 1 at 2.42 Å) [PdPCl₃ square, angles 85 to 96°]", "C1, C2, C3, C4, C5, C6, C7, C10, C11, C12, C13, C14, C15, C16 and C17": "1 H at 1.08 to 1.09 Å and 2 C at 1.39 to 1.40 Å (C–C–C 120 to 121°)", "C8 and C9": "2 C at 1.40 Å (119 to 120° apart) and 1 P at 1.80 to 1.81 Å", "C18": "3 C (2 at 1.40 and 1 at 1.50 Å)", "C19": "2 H at 1.09 and 1.10 Å (109° apart), 1 C at 1.50 Å and 1 P at 1.84 Å (C–C–P 114°)", "P": "3 C (1 at 1.80, 1 at 1.81 and 1 at 1.84 Å) and 1 Pd at 2.22 Å", "H1, H2, H3, H4, H5, H6, H7, H8, H9, H10, H11, H12, H13, H14, H15, H16 and H17": "1 C at 1.08 to 1.10 Å", "Cl1": "2 Pd at 2.33 and 2.42 Å (95° apart)", "Cl2": "1 Pd at 2.28 Å"}, "shortest_distances_of_other_pairs_Å": {"Pd–Pd": 3.5}, "lowest_mixture_of_other_formulas": [{"formula": "C", "share_of_atoms": 0.36}, {"formula": "C4H12PCl", "space_group": "P6_3mc", "share_of_atoms": 0.3, "formation_energy_eV_per_atom": -0.318, "structure_is_by_analogy": true}, {"formula": "CH4", "space_group": "I-43m", "share_of_atoms": 0.24, "formation_energy_eV_per_atom": -0.258, "structure_is_from": "the Materials Project"}, {"formula": "HCl", "space_group": "Cmc2_1", "share_of_atoms": 0.067, "formation_energy_eV_per_atom": -0.632, "structure_is_from": "the Materials Project"}, {"formula": "Pd3P", "space_group": "Pnma", "share_of_atoms": 0.033, "formation_energy_eV_per_atom": -0.513, "structure_is_from": "the Materials Project"}], "energy_above_that_mixture_meV_per_atom": 140}, "structure": {"cell": {"a": 9.208, "b": 10.127, "c": 10.625, "alpha": 100.09, "beta": 97.29, "gamma": 112.95}, "sites": [["Pd", "2i", 0.1627, 0.1749, 0.0513], ["C", "2i", 0.0266, 0.5897, 0.1533], ["C", "2i", 0.072, 0.4784, 0.1736], ["C", "2i", 0.0935, 0.3347, 0.5583], ["C", "2i", 0.1176, 0.2194, 0.5969], ["C", "2i", 0.1441, 0.7329, 0.1706], ["C", "2i", 0.1435, 0.3777, 0.4482], ["C", "2i", 0.1906, 0.1455, 0.5236], ["C", "2i", 0.2186, 0.3053, 0.3753], ["C", "2i", 0.2356, 0.5098, 0.2126], ["C", "2i", 0.2395, 0.1867, 0.4128], ["C", "2i", 0.3066, 0.7647, 0.2093], ["C", "2i", 0.3094, 0.8979, 0.7219], ["C", "2i", 0.3334, 0.8266, 0.6074], ["C", "2i", 0.3531, 0.6538, 0.2307], ["C", "2i", 0.3442, 0.8616, 0.839], ["C", "2i", 0.3925, 0.7199, 0.6105], ["C", "2i", 0.4038, 0.7551, 0.8421], ["C", "2i", 0.4292, 0.6836, 0.7277], ["C", "2i", 0.4937, 0.5687, 0.7314], ["P", "2i", 0.2849, 0.3574, 0.2308], ["H", "2i", 0.0196, 0.6338, 0.8421], ["H", "2i", 0.0365, 0.3925, 0.6147], ["H", "2i", 0.1, 0.4348, 0.8778], ["H", "2i", 0.1084, 0.8194, 0.153], ["H", "2i", 0.0796, 0.1866, 0.6833], ["H", "2i", 0.1247, 0.4683, 0.4198], ["H", "2i", 0.2061, 0.053, 0.5511], ["H", "2i", 0.2629, 0.9809, 0.7214], ["H", "2i", 0.2916, 0.1256, 0.3543], ["H", "2i", 0.3053, 0.8528, 0.5151], ["H", "2i", 0.324, 0.9163, 0.928], ["H", "2i", 0.3984, 0.876, 0.222], ["H", "2i", 0.4105, 0.6643, 0.5209], ["H", "2i", 0.4309, 0.7267, 0.9333], ["H", "2i", 0.4804, 0.6804, 0.2591], ["H", "2i", 0.4509, 0.4862, 0.6375], ["H", "2i", 0.455, 0.5121, 0.808], ["Cl", "2i", 0.0217, 0.9826, 0.8512], ["Cl", "2i", 0.3269, 0.3211, 0.9395]], "relaxed_in": "r²SCAN+rVV10", "before_relaxation": {"source": "a measured one from the Crystallography Open Database", "space_group": "P-1", "cell": {"a": 9.206, "b": 10.28, "c": 10.802, "alpha": 99.35, "beta": 96.5, "gamma": 113.14}, "sites": [["Pd", "2i", 0.1585, 0.1713, 0.0481], ["C", "2i", 0.0209, 0.5782, 0.1563], ["C", "2i", 0.067, 0.468, 0.171], ["C", "2i", 0.1085, 0.3293, 0.556], ["C", "2i", 0.1331, 0.217, 0.5926], ["C", "2i", 0.1357, 0.7185, 0.1771], ["C", "2i", 0.1512, 0.3697, 0.4439], ["C", "2i", 0.1991, 0.1409, 0.5164], ["C", "2i", 0.2192, 0.2959, 0.3679], ["C", "2i", 0.2293, 0.4983, 0.2075], ["C", "2i", 0.2411, 0.1793, 0.4038], ["C", "2i", 0.2965, 0.7503, 0.2131], ["C", "2i", 0.3066, 0.8948, 0.7241], ["C", "2i", 0.3259, 0.8192, 0.6144], ["C", "2i", 0.3451, 0.6409, 0.229], ["C", "2i", 0.3495, 0.8682, 0.8411], ["C", "2i", 0.3877, 0.7176, 0.621], ["C", "2i", 0.4127, 0.767, 0.8486], ["C", "2i", 0.4325, 0.6899, 0.7384], ["C", "2i", 0.4991, 0.5784, 0.7454], ["P", "2i", 0.2806, 0.3483, 0.2229], ["H", "2i", 0.0123, 0.6291, 0.844], ["H", "2i", 0.0619, 0.3801, 0.6075], ["H", "2i", 0.0899, 0.443, 0.868], ["H", "2i", 0.1038, 0.7941, 0.1665], ["H", "2i", 0.1052, 0.1911, 0.67], ["H", "2i", 0.1338, 0.4479, 0.4194], ["H", "2i", 0.2155, 0.0625, 0.5415], ["H", "2i", 0.264, 0.9648, 0.7194], ["H", "2i", 0.2847, 0.1264, 0.3513], ["H", "2i", 0.2965, 0.8372, 0.5339], ["H", "2i", 0.3356, 0.9196, 0.9168], ["H", "2i", 0.3747, 0.8477, 0.2273], ["H", "2i", 0.3999, 0.6657, 0.5446], ["H", "2i", 0.4426, 0.7501, 0.9295], ["H", "2i", 0.4561, 0.6631, 0.2541], ["H", "2i", 0.4566, 0.5049, 0.6634], ["H", "2i", 0.4591, 0.5282, 0.8136], ["Cl", "2i", 0.0189, 0.9885, 0.8532], ["Cl", "2i", 0.3207, 0.3227, 0.9401]]}}, "measured": ["Measured at 100 K: a = 9.206 Å, b = 10.280 Å, c = 10.802 Å, α = 99.35°, β = 96.50° and γ = 113.14° (Meijboom et al., Acta Crystallographica E, 2006; COD 2208617). The relaxed volume is 3.6% smaller. In the measured cell, the relaxed fractional coordinates put every atom but H within 0.18 Å of its measured place, and every H within 0.32 Å. A measured place of H is often rough, above all where it was found with X-rays, which hardly see H and put it too near the atom that it is bonded to."], "notes_on_the_results": {"notes": ["DFT reaches this structure both by itself and after a learned potential has taken the relaxation's first steps. No distortion of lower symmetry was looked for, except any that an order of spins or orbitals brings, so the crystal may be unstable against one.", "Through its 3 Cl, Pd shares an edge with 1 Pd. Through its 3 C, P shares no corner.", "The strongest bonds, judged by their lengths, form separate Pd₂C₃₈P₂H₃₄Cl₄ groups, and the shortest contact between those is H–H at 2.15 Å. Between atoms other than H it is C–C at 3.31 Å.", "The formation energy is relative to fcc Pd (ferromagnetic in r²SCAN+rVV10, unlike the real metal; the moments lower that metal by about 10 meV per Pd atom), graphite, black P (measured enthalpies usually start from red P or else from white P, which lies higher), H₂ molecules and Cl₂ molecules.", "No moments survive from a start with parallel spins.", "The band gap is indirect, from the zone-boundary point k = (0.5, 0, 0) to the zone-boundary point k = (0.5, −0.5, 0.5). The least direct gap lies at a point near k = (0.29, −0.27, 0.48). Here k is in the reciprocal axes of the conventional cell."]}, "run_times": {"relaxation_and_ground_state": ["The learned potential PET-MAD, first guess at the structure, which DFT may not use (80 atoms): 97 s on 4 vCPUs (AMD EPYC).", "r²SCAN+rVV10 single point, 2 runs (80 atoms, spin-polarised): 18 s (18 k-points) and 20 s (12 k-points) on 16 vCPUs (AMD EPYC).", "r²SCAN+rVV10 relaxation, 4 runs (80 atoms): from 14 s (18 k-points, 2 steps) to 80 s (12 k-points, 17 steps) on 16 vCPUs, summing to 2.3 min.", "r²SCAN+rVV10 single point with band energies, 2 runs (80 atoms, 18 k-points): 21 s (bands at 38 k-points) and 23 s (bands at 45 k-points) on 16 vCPUs.", "Together these used 65 vCPU-minutes."]}}